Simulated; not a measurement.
{"formula": "YCo3Ni2", "space_group": "P6/mmm", "property": "Bader charges", "method": {"name": "r²SCAN, with Bader's analysis of the density", "program": "our DFT code", "known_error": "In our tests on over 100 crystals, our DFT code's and VASP's mean charges of an element differed by 0.01 e in the median, and by about 0.3 e at most, in perchlorates, where our DFT code's match a calculation with all the electrons."}, "notes": ["A Bader charge is not an oxidation state: in a salt it's usually smaller, and in an alloy it also counts how the atoms share the space.", "Our own script averages the atoms' charges, and gives any maximum of the density on a bond between two like atoms of a non-metal or metalloid to those atoms.", "Electrons between the atoms, as in an electride, count as an atom's unless the density has a maximum there.", "The remaining notes are on the crystal's structure and ground state.", "r²SCAN puts the magnetic metals Cr, Fe and Co too low in energy beside many of their compounds, so one that has been made can seem unstable, most of all where that element is among its competing phases.", "r²SCAN can give a metal moments that are too large, or that the real one lacks, and can choose the wrong order."], "structure": {"cell": {"a": 4.862, "c": 3.995}, "sites": [["Y", "1a", 0, 0, 0], ["Co", "3g", 0.5, 0, 0.5], ["Ni", "2c", "1/3", "2/3", 0]], "relaxed_in": "r²SCAN", "starting_structure": "a calculated one from the Materials Project"}, "values": {"mean_charges_e": {"Y": 1.7, "Co": -0.24, "Ni": -0.5}, "mean_basin_volumes_Å3": {"Y": 14.1, "Co": 13.7, "Ni": 13.3}}, "ground_state": {"method": "r²SCAN", "program": "our DFT code", "energy_above_hull_meV_per_atom": 49, "magnetic_order": "ferromagnetic"}, "run_times": {"this_property": ["Our DFT code, r²SCAN single point with Bader charges (6 atoms, 1,300 k-points, spin-polarised): 75 s on 4 vCPUs (AMD EPYC)."]}}